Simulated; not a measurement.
{"formula": "CrTaF6", "space_group": "Fm-3m", "property": "effective masses", "method": {"name": "r²SCAN+U without spin–orbit coupling or phonons, as the bare bands' conductivity masses, averaged over each edge's carriers at 300 K", "program": "The DFT code and BoltzTraP2 26.3.1"}, "notes": ["The distance to the next band is the least at one k-point, among the states within 0.1 eV of the edge.", "The masses are averaged over magnetic domains.", "Spin–orbit coupling on its heavy atoms can change the masses markedly.", "The moments are held in their order, which a real crystal may have lost at 300 K. Another order, even of nearly the same energy, can halve or double a heavy mass.", "These masses can depend strongly on the U, and with the same U two codes differed by a quarter in one of our tests. Real carriers in such a crystal may hop as small polarons, which are left out.", "The remaining notes are on the crystal's structure and ground state.", "The ground state's two gaps alone don't show whether spin–orbit coupling has inverted the bands.", "In our tests on five chlorides and bromides, the gap in r²SCAN with a U was up to 1.5 eV too narrow. We have tested no fluoride, whose gap may be several eV too narrow.", "r²SCAN+U can choose the wrong magnetic order, or give one to a crystal that really has none."], "caution": "Some of these results are doubtful; see the notes after them.", "values": {"electron_mass_mₑ": 5.2, "electron_density_of_states_mass_mₑ": 9.8, "effective_density_of_conduction_states_at_300_K_per_cm3": 7.6e+20, "distance_to_the_next_conduction_band_of_its_spin_eV": 0.0, "hole_mass_mₑ": 3.5, "hole_density_of_states_mass_mₑ": 12, "effective_density_of_valence_states_at_300_K_per_cm3": 1.1e+21, "distance_to_the_next_valence_band_of_its_spin_eV": 0.0}, "structure": {"cell": {"a": 8.435}, "sites": [["Cr", "4a", 0, 0, 0], ["Ta", "4b", 0.5, 0.5, 0.5], ["F", "24e", 0.2722, 0, 0]], "relaxed_in": "r²SCAN+U (U = 1 eV on Cr)", "starting_structure": "a calculated one from the Alexandria database"}, "ground_state": {"method": "r²SCAN+U", "program": "dft", "energy_above_hull_meV_per_atom": 164, "magnetic_order": "antiferromagnetic"}, "notes_on_the_results": {"notes": ["The gap of these bands, 0.23 eV, is well under HSE06's, 0.90, but HSE06 can overstate the gaps of such compounds, so either may be the nearer.", "The real crystal may be a metal, without these band edges.", "The magnetic cell is twice as large as the crystal's primitive cell. That folds the bands, so the next band can be the same one, brought from another wavevector.", "The remaining notes are on the crystal's structure and ground state.", "Another structure of this formula, one built by analogy in space group I4/mmm, lies 50 meV per atom below the crystal.", "The lowest calculated mixture of competing phases rests on the fitted energy of Cr, with which that metal's compounds are usually off by 0.1 eV for each of its atoms, and seldom by over 0.3. Alloys and other metal-rich compounds of Cr are left out in r²SCAN+U, and one of them might lower the mixture."], "on_the_method": {"known_error": "We have no test on magnets or on bands as narrow as its electrons' and holes', whose masses depend strongly on the functional and the U, and whose real carriers often hop as small polarons."}}, "run_times": {"this_property": ["r²SCAN+U single point with band energies, 6 runs (16 atoms, 216 k-points, spin-polarised): from 11 s (bands at 30 k-points) to 50 s (bands at 320 k-points) on 16 vCPUs (AMD EPYC), summing to 2.7 min.", "BoltzTraP2, band interpolation and Boltzmann transport (16 atoms, 16 bands, 343 irreducible k-points): 7 s on 4 vCPUs (AMD EPYC).", "Together these used 44 vCPU-minutes."]}}